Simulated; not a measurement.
{"title": "The resistivity that dilute C adds to Al3Ti", "method": "Plane-wave PAW DFT in our DFT code, at 570 eV with a Fermi–Dirac smearing of 0.1 eV. In a small cell of 64 sites, r²SCAN relaxed each defect from one or more shaken starts with no symmetry, and the lowest end was searched for lower electronic and magnetic states in each functional but LAK, which is run without spin, and only where r²SCAN finds no moment. A moment that gains under 0.01 eV is dropped. That form, and up to two within 0.2 eV of it, were then relaxed with their symmetry held in a large cell of 256 sites at the crystal's own lattice, which chose between them. The resistivity is that of a lone defect in the infinite metal, to all orders in the large cell's self-consistent potential (on 3×3×3 k-points), and is averaged over its equivalent sites and orientations. One at.% is one defect for each 100 of the crystal's atoms. PBEsol, RPBE and LAK take the same structure, scaled to their own volume of the crystal. It's the cold, dilute limit, with no phonons, clusters or Kondo effect, and with no spin–orbit coupling unless that is named.", "our tests": "In our r²SCAN tests on about ten symmetric defects in six good metals, a denser mesh or a smearing of 0.04 eV changed the resistivity by at most 2%, and a cell of half the size by at most 4% (or 5% for one very weak scatterer). On 28 impurities' places, about twice as many fresh starts of the same kinds found nothing lower by more than about 0.01 eV, but other kinds of start often did. The functionals' spread is no bound on the error. Every guest between the sites also had a separate search, which began with it in a host atom's place. That found a lower form for about one in twelve, all in compounds, and their records give that form or tell of it. About half of all the guests between the sites also had a wider search in VASP, which led to a form lower than ours for about 4% of them, so some of the rest probably have one too. Where H, B, C, N, O, F, P, S, Cl or Ar stands for a host atom, it was also searched from farther off that site. That found a lower form or pair at about one site in five, as their records say. Other guests had that search only in a few roomy hosts. About 600 of the searched sites also had a wider search in VASP, which led to a still lower form or pair at about 4% of them, so some of the rest probably have one too.", "lab check": "This method passed its lab check on elemental metals. The main method differed from the measured residual resistivities of 67 solutes and vacancies, in 12 elemental metals, by 30% on average, where our limit for passing is 35%. The 6 vacancies were off by a factor of 1.6 on average (5 too high), and the 12 solutes in cobalt by a factor of 1.6 on average (11 too low). The worst was a magnetic solute, too low by a factor of 4.9 in r²SCAN, but within a quarter in three other functionals. The main method differed from 6 less certain values, among them Ru's only two, by a factor of 2.3 on average. We found no measurement for Rh, Ir or a compound.", "host": {"formula": "Al3Ti", "structure": "D022", "space group": "I4/mmm (139)", "a, b and c in r²SCAN, Å": [3.827, 3.827, 8.556]}, "defects": [{"defect": "C between the sites", "the added resistivity in the dilute limit, in µΩ·cm per at.%, as a mean over directions": {"r²SCAN": 4.76, "PBEsol": 5.07, "RPBE": 4.89, "LAK": 4.76}, "the methods' range, as % of their mean": 6, "that resistivity along each axis, in r²SCAN": {"a": 4.27, "c": 5.76}, "that resistivity from the small cell, in r²SCAN": {"relaxed": 5.11}, "the relaxed defect, in r²SCAN": {"nearest atoms' distances from it, Å (and those of their sites in the perfect crystal)": ["2 Al at 1.99 (1.91)", "2 Ti at 2.01 (1.91)", "2 Al at 2.17 (2.14)"], "largest move of a host atom, Å": 0.1, "swelling of the crystal at a fixed number of sites, Å³, from the stress": 6.2, "Bader charge, e": -3.03, "host atoms' median Bader charges, e": {"Ti": 0.89}}, "search": {"starts": 6, "of which ended in this form": 3, "next lowest ends, in r²SCAN": [{"eV higher, in the small cell": 1.27, "nearest atoms": {"Ti": 1, "Al": 5}, "shortest distance, Å": 1.98}]}}, {"defect": "C beside a vacancy on the Ti site", "the added resistivity in the dilute limit, in µΩ·cm per at.%, as a mean over directions": {"r²SCAN": 35.0, "PBEsol": 35.3, "RPBE": 35.4, "LAK": 34.5}, "the methods' range, as % of their mean": 3, "that resistivity along each axis, in r²SCAN": {"a": 32.1, "c": 40.7}, "that resistivity from the small cell, in r²SCAN": {"relaxed": 34.5, "with the host's atoms left on their sites": 36.6}, "the relaxed defect, in r²SCAN": {"nearest atoms' distances from it, Å (and those of their sites in the perfect crystal)": ["2 Al at 1.96 (1.91)", "1 Ti at 2.00 (1.95)", "2 Al at 2.11 (2.14)"], "largest move of a host atom, Å": 0.14, "distance from the site's middle, Å": 1.88, "swelling of the crystal at a fixed number of sites, Å³, from the stress": 2.2}, "search": {"starts": 6, "of which ended in this form": 2, "next lowest ends, in r²SCAN": [{"eV higher, in the small cell": 0.7, "nearest atoms": {"Al": 5, "Ti": 1}, "shortest distance, Å": 2.0}, {"eV higher, in the small cell": 1.41, "nearest atoms": {"Al": 6}, "shortest distance, Å": 2.04}, {"eV higher, in the small cell": 1.48, "nearest atoms": {"Al": 5, "Ti": 1}, "shortest distance, Å": 1.98}]}, "doubts": ["Some of these results are doubtful; see the notes after them."], "notes_on_the_results": {"doubts": ["In r²SCAN it lies 0.5 eV above two separate defects, C between the sites and a vacancy on the Ti site, so it's probably only metastable against parting into those."]}}, {"defect": "C bound to a vacancy on the Al site 2b", "the added resistivity in the dilute limit, in µΩ·cm per at.%, as a mean over directions": {"r²SCAN": 13.4, "PBEsol": 13.3, "RPBE": 13.4, "LAK": 13.3}, "the methods' range, as % of their mean": 1, "that resistivity along each axis, in r²SCAN": {"a": 9.74, "c": 20.7}, "that resistivity from the small cell, in r²SCAN": {"relaxed": 13.0, "with the host's atoms left on their sites": 14.0}, "the relaxed defect, in r²SCAN": {"nearest atoms' distances from it, Å (and those of their sites in the perfect crystal)": ["2 Ti at 2.00 (1.91)", "1 Al at 2.03 (1.95)", "2 Al at 2.08 (2.14)"], "largest move of a host atom, Å": 0.1, "distance from the site's middle, Å": 1.88, "swelling of the crystal at a fixed number of sites, Å³, from the stress": 3.0, "Bader charge, e": -2.66, "host atoms' median Bader charges, e": {"Ti": 0.9}}, "search": {"starts": 6, "of which ended in this form": 2, "next lowest ends, in r²SCAN": [{"eV higher, in the large cell": 0.01, "nearest atoms": {"Al": 3, "Ti": 3}, "shortest distance, Å": 1.98}, {"eV higher, in the small cell": 0.4, "nearest atoms": {"Ti": 4}, "shortest distance, Å": 2.22}]}, "doubts": ["Some of these results are doubtful; see the notes after them."], "notes_on_the_results": {"doubts": ["Another form lies within 0.04 eV, and may be the real one."]}}, {"defect": "C bound to a vacancy on the Al site 4d", "the added resistivity in the dilute limit, in µΩ·cm per at.%, as a mean over directions": {"r²SCAN": 24.8, "PBEsol": 24.4, "RPBE": 25.0, "LAK": 24.8}, "the methods' range, as % of their mean": 2, "that resistivity along each axis, in r²SCAN": {"a": 23.9, "c": 26.7}, "that resistivity from the small cell, in r²SCAN": {"relaxed": 24.7, "with the host's atoms left on their sites": 28.7}, "the relaxed defect, in r²SCAN": {"nearest atoms' distances from it, Å (and those of their sites in the perfect crystal)": ["2 Al at 1.96 (1.92)", "2 Ti at 2.00 (1.92)", "1 Al at 2.07 (1.99)"], "largest move of a host atom, Å": 0.13, "distance from the site's middle, Å": 2.29, "swelling of the crystal at a fixed number of sites, Å³, from the stress": 4.7, "Bader charge, e": -2.76, "host atoms' median Bader charges, e": {"Ti": 0.9}}, "search": {"starts": 9, "of which ended in this form": 2, "next lowest ends, in r²SCAN": [{"eV higher, in the small cell": 0.83, "nearest atoms": {"Al": 3, "Ti": 3}, "shortest distance, Å": 1.99}, {"eV higher, in the small cell": 1.11, "nearest atoms": {"Al": 4, "Ti": 1}, "shortest distance, Å": 2.02}, {"eV higher, in the small cell": 1.94, "nearest atoms": {"Ti": 3, "Al": 3}, "shortest distance, Å": 1.9}]}}], "where it sits": {"about": "Each place's energy over the lowest one's, in eV, with any host atom that it replaces returned to the crystal. Vibrations are left out, and this doesn't say how much dissolves. The energies depend on the host's chemical potentials, and are given at the two outer bounds, where one of its own point defects costs nothing. A compound that forms a second phase first can stop an eV or more short of either. A functional is left out if those defects lack it, or if in it they would form by themselves. A place that is lowest at both bounds is lowest at any composition, and otherwise these don't settle it.", "at the bound that is rich in Al": {"between the sites": {"r²SCAN": 0.0, "PBEsol": 0.0, "RPBE": 0.0}, "beside a vacancy on the Ti site": {"r²SCAN": 0.91, "PBEsol": 1.03, "RPBE": 0.83}, "bound to a vacancy on the Al site 2b": {"r²SCAN": 2.17, "PBEsol": 2.22, "RPBE": 1.93}, "bound to a vacancy on the Al site 4d": {"r²SCAN": 2.45, "PBEsol": 2.46, "RPBE": 2.19}}, "at the bound that is rich in Ti": {"between the sites": {"r²SCAN": 0.0, "PBEsol": 0.0, "RPBE": 0.0}, "beside a vacancy on the Ti site": {"r²SCAN": 2.9, "PBEsol": 2.9, "RPBE": 2.63}, "bound to a vacancy on the Al site 2b": {"r²SCAN": 1.5, "PBEsol": 1.59, "RPBE": 1.34}, "bound to a vacancy on the Al site 4d": {"r²SCAN": 1.79, "PBEsol": 1.84, "RPBE": 1.59}}, "halfway between those": {"between the sites": {"r²SCAN": 0.0, "PBEsol": 0.0, "RPBE": 0.0}, "beside a vacancy on the Ti site": {"r²SCAN": 1.9, "PBEsol": 1.97, "RPBE": 1.73}, "bound to a vacancy on the Al site 2b": {"r²SCAN": 1.83, "PBEsol": 1.91, "RPBE": 1.64}, "bound to a vacancy on the Al site 4d": {"r²SCAN": 2.12, "PBEsol": 2.15, "RPBE": 1.89}}}, "series": ["The resistivity of C between the sites in conductors for wiring", "The resistivity of foreign atoms between the sites of Al3Ti", "The resistivity of C in place of an atom in conductors for wiring", "The resistivity of foreign atoms on the Ti site of Al3Ti", "The resistivity of foreign atoms on the Al site 2b of Al3Ti", "The resistivity of foreign atoms on the Al site 4d of Al3Ti"], "structures, in r²SCAN": {"crystal": {"primitive vectors, Å": [[0.0, -3.8266, 0.0], [-3.8266, 0.0, 0.0], [1.9133, -1.9133, -4.2779]], "atoms, Å": ["Ti 0 0 0", "Al -1.9133 -1.9133 0", "Al -1.9133 -3.8266 -2.139", "Al 0 -1.9133 -2.139"], "supercell, in primitive vectors": [[2, -2, -4], [-3, -1, -2], [1, 3, -2]]}, "C between the sites": {"place in the crystal, Å": [-1.913, 0.0, 0.0], "nearest atoms, from there": ["C 0 0 0", "Al 0 -1.993 0", "Al 0 1.993 0", "Ti 2.013 0 0", "Ti -2.013 0 0", "Al 0 0 2.167", "Al 0 0 -2.167", "Al -1.957 1.928 2.157", "Al -1.957 -1.928 2.157", "Al 1.957 -1.928 -2.157", "Al 1.957 1.928 2.157", "Al 1.957 1.928 -2.157", "Al -1.957 1.928 -2.157", "Al 1.957 -1.928 2.157", "Al -1.957 -1.928 -2.157", "Ti 1.931 -3.83 0", "Ti -1.931 -3.83 0", "Ti 1.931 3.83 0", "Ti -1.931 3.83 0", "Al 3.869 1.949 0", "Al -3.869 1.949 0", "Al 3.869 -1.949 0", "Al -3.869 -1.949 0", "Al 0 -3.825 2.139", "Al 0 3.825 2.139", "Al 0 3.825 -2.139", "Al 0 -3.825 -2.139"]}, "C beside a vacancy on the Ti site": {"place in the crystal, Å": [0.0, 0.0, 0.0], "nearest atoms, from there": ["C -1.876 0 0", "Al 1.805 1.823 0", "Al 1.805 -1.823 0", "Al -1.782 -1.96 0", "Al -1.782 1.96 0", "Al -1.905 0 2.11", "Al -1.905 0 -2.11", "Al 1.961 0 -2.153", "Al 1.961 0 2.153", "Al 0.04 -2.003 -2.168", "Al 0.04 2.003 2.168", "Al 0.04 2.003 -2.168", "Al 0.04 -2.003 2.168", "Ti 3.825 0 0", "Ti 0.034 -3.871 0", "Ti 0.034 3.871 0", "Ti -3.881 0 0", "Al 0.017 0 4.237", "Al 0.017 0 -4.237", "Al 3.828 1.923 2.13", "Al 3.828 1.923 -2.13", "Al 3.828 -1.923 2.13", "Al 3.828 -1.923 -2.13", "Al -1.922 -3.837 2.126", "Al -1.922 3.837 2.126", "Al -1.922 3.837 -2.126", "Al -1.922 -3.837 -2.126"]}, "C bound to a vacancy on the Al site 2b": {"place in the crystal, Å": [-1.913, -1.913, 0.0], "nearest atoms, from there": ["C 0 -1.876 0", "Ti 1.942 1.927 0", "Ti -1.942 1.927 0", "Al 0 -1.836 2.084", "Al 0 -1.836 -2.084", "Ti 1.994 -1.948 0", "Ti -1.994 -1.948 0", "Al 0 1.882 2.099", "Al 0 1.882 -2.099", "Al -1.965 0.019 2.14", "Al 1.965 0.019 -2.14", "Al 1.965 0.019 2.14", "Al -1.965 0.019 -2.14", "Al 0 3.787 0", "Al 3.83 0.02 0", "Al -3.83 0.02 0", "Al 0 -3.902 0", "Ti 0 -0.003 4.24", "Ti 0 -0.003 -4.24", "Al -1.912 3.822 2.136", "Al 1.912 3.822 2.136", "Al 1.912 3.822 -2.136", "Al -1.912 3.822 -2.136"]}, "C bound to a vacancy on the Al site 4d": {"place in the crystal, Å": [-1.913, -3.827, -2.139], "nearest atoms, from there": ["C 0 0 2.287", "Al 1.928 -1.894 -0.03", "Al -1.928 -1.894 -0.03", "Al 1.928 1.894 -0.03", "Al -1.928 1.894 -0.03", "Al 0 -1.946 2.018", "Al 0 1.946 2.018", "Al -1.886 0 -2.081", "Al 1.886 0 -2.081", "Ti 0 1.932 -2.149", "Ti 0 -1.932 -2.149", "Ti 2 0 2.171", "Ti -2 0 2.171", "Al 0 -3.803 -0.024", "Al 0 3.803 -0.024", "Al 3.842 0 -0.004", "Al -3.842 0 -0.004", "Al 0 0 -4.27", "Al 0 0 4.357", "Ti 1.924 -3.814 2.136", "Ti -1.924 -3.814 2.136", "Ti 1.924 3.814 2.136", "Ti -1.924 3.814 2.136", "Ti -3.83 1.911 -2.144", "Ti 3.83 -1.911 -2.144", "Ti -3.83 -1.911 -2.144", "Ti 3.83 1.911 -2.144"]}}, "run_times": ["r²SCAN relaxation of the perfect crystal in our DFT code (4 atoms): 9 s on 8 vCPUs (AMD EPYC).", "r²SCAN relaxations from several starts, without symmetry, in our DFT code, 4 runs (64 to 65 atoms): 800 to 1,313 s each on 16 vCPUs (AMD EPYC, Intel Xeon 6975P-C, Intel Xeon Platinum 8488C).", "r²SCAN search for lower electronic states in our DFT code, 4 runs (64 to 65 atoms): 397 to 550 s each on 16 vCPUs (Intel Xeon, Intel Xeon 6975P-C, Intel Xeon Platinum 8488C).", "PBEsol stresses of the perfect crystal, for its volume, in our DFT code (4 atoms): 13 s on 8 vCPUs (AMD EPYC).", "PBEsol search for lower electronic states in our DFT code, 4 runs (64 to 65 atoms): 168 to 261 s each on 16 vCPUs (Intel Xeon, Intel Xeon 6975P-C, Intel Xeon Platinum 8375C).", "RPBE stresses of the perfect crystal, for its volume, in our DFT code (4 atoms): 13 s on 8 vCPUs (AMD EPYC).", "RPBE search for lower electronic states in our DFT code, 4 runs (64 to 65 atoms): 109 to 275 s each on 16 vCPUs (Intel Xeon 6975P-C, Intel Xeon Platinum 8488C).", "r²SCAN relaxation in our DFT code, 4 runs (256 to 257 atoms): 344 to 913 s each on 16 vCPUs (AMD EPYC, AMD EPYC 9755, Intel Xeon, Intel Xeon 6975P-C).", "r²SCAN residual resistivity in our DFT code, 10 runs (64 to 257 atoms): 48 to 1,115 s each on 16 vCPUs (AMD EPYC, AMD EPYC 9755, Intel Xeon, Intel Xeon 6975P-C, Intel Xeon Platinum 8488C).", "PBEsol residual resistivity in our DFT code, 4 runs (256 to 257 atoms): 197 to 863 s each on 16 vCPUs (AMD EPYC 9755, AMD EPYC 9R45, Intel Xeon Platinum 8375C).", "RPBE residual resistivity in our DFT code, 4 runs (256 to 257 atoms): 468 to 952 s each on 16 vCPUs (AMD EPYC 9755, Intel Xeon, Intel Xeon 6975P-C).", "LAK stresses of the perfect crystal, for its volume, in our DFT code (4 atoms): 37 s on 8 vCPUs (Intel Xeon).", "LAK residual resistivity in our DFT code, 4 runs (256 to 257 atoms): 504 to 1,866 s each on 16 vCPUs (AMD EPYC, Intel Xeon, Intel Xeon 6975P-C, Intel Xeon Platinum 8488C).", "r²SCAN single point on the perfect supercell in our DFT code, 2 runs (64 to 256 atoms): 8 to 92 s each on 16 vCPUs (AMD EPYC, Intel Xeon).", "PBEsol single point on the perfect supercell in our DFT code (256 atoms): 26 s on 16 vCPUs (AMD EPYC).", "RPBE single point on the perfect supercell in our DFT code (256 atoms): 81 s on 16 vCPUs (Intel Xeon).", "r²SCAN stresses of the perfect crystal, for its volume, in our DFT code (4 atoms): 23 s on 8 vCPUs (AMD EPYC).", "r²SCAN residual resistivity in our DFT code, in which at least one calculation stopped for want of memory: 641 s on 16 vCPUs (Intel Xeon 6975P-C).", "r²SCAN residual resistivity in our DFT code (256 atoms): 31 s on one H100.", "r²SCAN relaxation in our DFT code, in which at least one calculation stopped for want of memory: 661 s on 16 vCPUs (Intel Xeon 6975P-C).", "r²SCAN relaxation in our DFT code (256 atoms): 25 s on one H100."]}